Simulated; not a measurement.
{"material": "Re on InP(110)", "family": "semiconductors under one contact", "design": {"semiconductor": "InP", "face": "(110)", "contact": "Re"}, "name": "Re on InP(110)", "semiconductor": "InP", "semiconductor_face": "(110)", "contact": "Re", "contact_structure": "hcp", "contact_space_group": "P6_3/mmc", "spin": "none, so any magnetic order is left out", "terminating_element": null, "segregated_element": null, "method": "Periodic cells of alternating semiconductor and contact, each with two interfaces and its own orientation of the contact, which takes the strain. The learned potential PET-MAD chose each cell's endings and arrangement. Our DFT code then relaxed all but the semiconductor's middle in r²SCAN (PAW, 480 eV). A barrier joins r²SCAN's Fermi level to the bulk's HSE06 band edges through the electrostatic potential in that middle, with spin–orbit coupling in the valence edge. It and the interface energy are means of the cell's two interfaces. The interface energy is against the bulk semiconductor and the strained contact, whose strain energy is the learned potential's, at the chemical potentials given, which are in the middle of any range that is left free, and against the pure element for any added atoms. That with no reservoir has each cell at the potentials that favour it least, of those that the two crystals allow. A relaxation has settled once its forces are under 0.12 eV/Å and the next step promises under 0.03 eV, or once they are under 0.35 eV/Å and two steps have gained under 0.03 eV.", "check_against_measurements": {"summary": "The calculated electron barriers were compared with 84 published values, for cleanly laid metals and a few silicides on 16 semiconductors, and their difference between two semiconductors under one contact was 0.42 eV off (root mean square), or 0.38 eV without two partly finished cases. Diamond, SiC, GaN and ZnO were then set aside, as their barriers had been 0.6 to 1.2 eV off in separate checks of changing the contact, and on the other eleven it was 0.30 eV off, against 0.58 eV for predicting none, with barriers that were 0.16 eV too low on average, and nearly 0.4 eV on ZnS, ZnTe and CdTe. The difference between two contacts on one III–V crystal was worse than predicting none, and so was that between two nitrides or other such compounds on Si or Ge. On Ge, counting a later comparison, six of the seven contacts that were calculated under 0.35 eV measure 0.49 to 0.60. The ordered alloys, InAs, GaSb, AlSb, AlP, BP, BAs, BeTe, CdSe, the polar faces of CdS, compound contacts on any of these but Si and Ge, hole barriers, interface energies and the effect of changing the face are unchecked.", "properties": {"electron barrier": {"bar": "missed, with an error in a change of 0.42 eV, against a bar of 0.40 and 1.50 for predicting no change, once two partly finished cases are counted", "least_change_taken_as_resolved": "0.45 eV"}}, "failed": {"a barrier's change between two contacts on one III–V crystal": "an error in a change of 0.22 eV, against a bar of 0.40 and 0.17 for predicting no change", "a barrier's change between two nitrides or other such compounds on Si or Ge": "an error in a change of 0.36 eV, against a bar of 0.40 and 0.26 for predicting no change"}}, "notes": ["every interface is clean and at 0 K; the search lets the outer 3 to 4 Å of each crystal mix, which for a reactive metal can take up most or all of the contact, as that may be only 11 Å thick", "the search is short and can miss the lowest arrangement, and the barriers have no image lowering or band bending", "the k-mesh is shifted to leave out the zone's centre, so states at a band's very edge aren't sampled; a negative barrier means that the Fermi level lies in the band, and its size is rough", "VASP supplied the band edges' small steps from the k-mesh to the true extrema, and the spin–orbit shift"], "caution": "Some of these results are doubtful; see the notes after them.", "electron_barrier_eV": 0.21, "hole_barrier_eV": 1.12, "hse06_band_gap_eV": 1.34, "interface_energy_J_per_m2": 1.1, "interface_energy_with_no_reservoir_J_per_m2": 1.24, "values_are": "means over the cells", "cells_without_a_result": 0, "barrier_standard_error_eV": 0.07, "barrier_standard_error_is": "from the 0.14 eV by which such a contact's cells usually scatter", "chemical_potentials_against_the_elements_eV": {"In": -0.38, "P": -0.38, "Re": 0.0}, "cells": [{"contact_face": "(0001)", "contact_strains_percent": [0.9, -1.1], "area_angstrom2": 98.6, "formula": "In56P60Re105", "electron_barrier_eV": 0.23, "hole_barrier_eV": 1.11, "interface_energy_J_per_m2": 1.07, "k_mesh": [4, 2, 1], "largest_force_eV_per_angstrom": 0.065, "relaxation_settled": true, "thickest_mixed_layer_angstrom": 0.0, "contact_atoms": 105, "contact_atoms_over_3.6_angstrom_from_the_semiconductors": 75, "structure_from_the_learned_potential": {"lattice_angstrom": [[-8.349, 0.0, 0.0], [-4.174, -11.807, 0.0], [-0.721, 1.61, 45.097]], "species": ["Re", "Re", "Re", "Re", "Re", "Re", "Re", "Re", "Re", "Re", "Re", "Re", "Re", "Re", "Re", "Re", "Re", "Re", "Re", "Re", "Re", "Re", "Re", "Re", "Re", "Re", "Re", "Re", "Re", "Re", "P", "P", "P", "P", "P", "P", "In", "In", "In", "In", "In", "In", "In", "In", "P", "P", "P", "P", "P", "P", "In", "In", "P", "P", "In", "In", "In", "In", "P", "P", "In", "P", "P", "In", "In", "In", "In", "In", "P", "P", "P", "P", "In", "In", "In", "In", "P", "P", "P", "P", "In", "In", "In", "In", "P", "P", "P", "P", "In", "In", "In", "In", "P", "P", "P", "P", "In", "In", "In", "In", "P", "P", "P", "P", "In", "In", "In", "In", "P", "P", "P", "P", "P", "In", "P", "P", "P", "In", "In", "In", "In", "In", "P", "In", "In", "P", "P", "P", "P", "P", "P", "P", "In", "In", "In", "In", "In", "In", "In", "In", "P", "P", "P", "P", "P", "P", "Re", "Re", "Re", "Re", "Re", "Re", "Re", "Re", "Re", "Re", "Re", "Re", "Re", "Re", "Re", "Re", "Re", "Re", "Re", "Re", "Re", "Re", "Re", "Re", "Re", "Re", "Re", "Re", "Re", "Re", "Re", "Re", "Re", "Re", "Re", "Re", "Re", "Re", "Re", "Re", "Re", "Re", "Re", "Re", "Re", "Re", "Re", "Re", "Re", "Re", "Re", "Re", "Re", "Re", "Re", "Re", "Re", "Re", "Re", "Re", "Re", "Re", "Re", "Re", "Re", "Re", "Re", "Re", "Re", "Re", "Re", "Re", "Re", "Re", "Re"], "cartesian_positions_angstrom": [[-8.335, -8.663, -18.149], [-11.132, -8.664, -18.148], [-5.536, -8.664, -18.15], [-6.938, -11.072, -18.145], [-9.731, -11.073, -18.144], [-8.333, -3.948, -18.093], [-2.77, -3.947, -18.086], [-5.546, -3.947, -18.085], [-4.16, -1.586, -18.027], [-9.732, -6.332, -18.019], [-6.938, -6.332, -18.019], [-4.16, -11.059, -18.026], [-6.96, -1.606, -17.981], [-1.36, -1.605, -17.983], [-4.16, -6.324, -17.976], [-9.728, -9.488, -16.052], [-6.936, -9.491, -16.054], [-9.721, -4.687, -15.949], [-4.158, -9.411, -15.98], [-6.94, -4.688, -15.951], [-4.156, -4.657, -15.938], [-5.521, -2.349, -15.867], [-2.794, -2.351, -15.866], [-8.331, -11.766, -15.87], [-6.943, 0.009, -15.861], [-1.368, 0.008, -15.86], [-2.756, -7.13, -15.782], [-5.554, -7.13, -15.782], [-8.329, -7.126, -15.74], [-8.33, -2.371, -15.697], [-8.332, -8.99, -14.174], [-4.16, -6.139, -14.106], [-9.72, -6.167, -14.074], [-6.942, -6.167, -14.075], [-4.158, -1.457, -14.0], [-8.329, -0.655, -13.991], [-5.674, -9.679, -13.644], [-10.993, -9.672, -13.642], [-1.763, -3.225, -13.507], [-6.557, -3.225, -13.508], [-8.338, -5.962, -11.654], [-4.163, -0.18, -11.666], [-4.164, -5.736, -11.555], [-8.336, -0.216, -11.383], [-10.431, -10.535, -11.358], [-6.239, -10.535, -11.359], [-2.023, -4.351, -11.285], [-6.3, -4.352, -11.286], [-4.165, -7.373, -9.545], [-8.339, -7.403, -9.509], [-10.428, -8.863, -9.431], [-6.253, -8.863, -9.432], [-4.165, -1.44, -9.402], [-8.338, -1.548, -9.258], [-2.115, -2.918, -9.228], [-6.215, -2.919, -9.231], [-8.344, -5.946, -7.345], [-4.17, -5.97, -7.342], [-6.256, -10.3, -7.323], [-10.432, -10.301, -7.322], [-8.344, -11.777, -7.296], [-2.093, -4.495, -7.263], [-6.243, -4.494, -7.264], [-4.172, -11.761, -7.264], [-6.262, -2.952, -5.218], [-2.087, -2.952, -5.218], [-6.262, -8.855, -5.218], [-10.436, -8.855, -5.218], [-8.349, -7.38, -5.218], [-4.174, -7.38, -5.218], [-4.174, -1.476, -5.218], [-8.349, -1.476, -5.218], [-4.174, 0.0, -3.131], [0.0, 0.0, -3.131], [-4.174, -5.904, -3.131], [-8.349, -5.904, -3.131], [-6.262, -4.428, -3.131], [-2.087, -4.428, -3.131], [-6.262, -10.331, -3.131], [-10.436, -10.331, -3.131], [-6.262, -8.855, -1.044], [-10.436, -8.855, -1.044], [-2.087, -2.952, -1.044], [-6.262, -2.952, -1.044], [-4.174, -1.476, -1.044], [-8.349, -1.476, -1.044], [-4.174, -7.38, -1.044], [-8.349, -7.38, -1.044], [-4.174, -5.904, 1.044], [-8.349, -5.904, 1.044], [0.0, 0.0, 1.044], [-4.174, 0.0, 1.044], [-6.262, -10.331, 1.044], [-10.436, -10.331, 1.044], [-2.087, -4.428, 1.044], [-6.262, -4.428, 1.044], [-2.087, -2.952, 3.131], [-6.262, -2.952, 3.131], [-10.436, -8.855, 3.131], [-6.262, -8.855, 3.131], [-4.174, -7.38, 3.131], [-8.349, -7.38, 3.131], [-8.349, -1.476, 3.131], [-4.174, -1.476, 3.131], [0.0, 0.0, 5.218], [-4.174, 0.0, 5.218], [-8.349, -5.904, 5.218], [-4.174, -5.904, 5.218], [-2.087, -4.428, 5.218], [-6.262, -4.428, 5.218], [-10.436, -10.331, 5.218], [-6.262, -10.331, 5.218], [-4.168, -7.428, 7.274], [-6.27, -2.927, 7.276], [-8.364, -7.424, 7.278], [-4.18, -1.471, 7.301], [-8.355, -1.468, 7.305], [-2.094, -2.948, 7.317], [-10.441, -8.901, 7.329], [-6.268, -8.885, 7.34], [-4.142, -5.866, 9.261], [-8.404, -5.862, 9.267], [-6.27, -4.494, 9.3], [-4.197, -0.024, 9.389], [-8.344, -0.023, 9.398], [-2.101, -4.373, 9.458], [-6.27, -10.388, 9.468], [-10.445, -10.331, 9.5], [-4.246, -7.37, 11.28], [-8.31, -7.373, 11.281], [-8.329, -1.651, 11.35], [-4.223, -1.617, 11.366], [-6.264, -3.132, 11.419], [-10.454, -8.745, 11.539], [-6.276, -8.976, 11.612], [-2.112, -3.061, 11.756], [-4.516, -6.257, 13.498], [-8.035, -6.26, 13.5], [-4.756, -0.509, 13.595], [-7.761, -0.692, 13.618], [-2.103, -4.67, 13.945], [-6.259, -3.687, 13.991], [-7.582, -9.308, 14.054], [-4.949, -9.308, 14.062], [-10.457, -9.247, 14.071], [-2.113, -1.226, 14.157], [-6.271, -5.468, 15.674], [-9.035, -10.238, 15.73], [-11.857, -10.246, 15.741], [-2.096, -3.072, 15.758], [-6.271, -10.228, 15.834], [-7.649, -3.096, 15.87], [-4.891, -3.097, 15.883], [-9.093, -5.454, 15.887], [-3.452, -5.457, 15.888], [-7.659, -7.801, 15.918], [-4.882, -7.798, 15.918], [-10.446, -7.781, 15.916], [-6.267, -0.73, 15.991], [-0.712, -0.773, 16.034], [-3.492, -0.776, 16.037], [-10.45, -9.44, 17.96], [-7.64, -4.717, 17.978], [-4.91, -4.719, 17.98], [-4.876, -9.434, 17.993], [-7.677, -9.435, 17.995], [-6.277, -2.364, 18.025], [-2.101, -4.698, 18.058], [-9.065, -2.377, 18.084], [-6.275, -7.062, 18.058], [-3.481, -2.376, 18.087], [-9.061, -7.065, 18.056], [-3.488, -7.066, 18.056], [-6.275, -11.784, 18.129], [-9.069, -11.775, 18.141], [-11.831, -11.779, 18.138], [-3.497, -5.484, 20.286], [-6.275, -5.485, 20.311], [-4.887, -7.855, 20.28], [-9.05, -5.482, 20.285], [-7.66, -7.857, 20.28], [-6.275, -10.195, 20.298], [-10.449, -7.86, 20.279], [-9.063, -10.193, 20.313], [-3.491, -0.779, 20.329], [-11.833, -10.194, 20.303], [-6.274, -0.783, 20.334], [-4.887, -3.137, 20.302], [-0.708, -0.78, 20.329], [-7.658, -3.138, 20.303], [-2.098, -3.126, 20.351], [-3.493, -7.066, 22.521], [-6.274, -7.066, 22.526], [-4.883, -9.434, 22.526], [-9.058, -7.068, 22.508], [-7.66, -9.434, 22.54], [-6.276, -11.793, 22.54], [-10.455, -9.433, 22.549], [-9.059, -11.797, 22.534], [-3.499, -2.352, 22.568], [-11.838, -11.792, 22.533], [-6.275, -2.354, 22.569], [-4.88, -4.71, 22.53], [-9.051, -2.353, 22.564], [-7.667, -4.71, 22.537], [-2.101, -4.718, 22.533], [-3.494, -5.472, 24.769], [-6.267, -5.472, 24.766], [-4.88, -7.865, 24.747], [-9.055, -5.471, 24.76], [-7.666, -7.855, 24.754], [-6.257, -10.224, 24.773], [-10.446, -7.854, 24.753], [-9.054, -10.22, 24.742], [-3.481, -0.756, 24.791], [-11.852, -10.225, 24.772], [-6.28, -0.757, 24.788], [-4.881, -3.137, 24.801], [-0.706, -0.762, 24.778], [-7.665, -3.137, 24.806], [-2.095, -3.137, 24.796]]}, "structure_relaxed_in_r2scan": {"lattice_angstrom": [[-8.349, 0.0, 0.0], [-4.174, -11.807, 0.0], [-0.715, 1.604, 45.196]], "species": ["Re", "Re", "Re", "Re", "Re", "Re", "Re", "Re", "Re", "Re", "Re", "Re", "Re", "Re", "Re", "Re", "Re", "Re", "Re", "Re", "Re", "Re", "Re", "Re", "Re", "Re", "Re", "Re", "Re", "Re", "P", "P", "P", "P", "P", "P", "In", "In", "In", "In", "In", "In", "In", "In", "P", "P", "P", "P", "P", "P", "In", "In", "P", "P", "In", "In", "In", "In", "P", "P", "In", "P", "P", "In", "In", "In", "In", "In", "P", "P", "P", "P", "In", "In", "In", "In", "P", "P", "P", "P", "In", "In", "In", "In", "P", "P", "P", "P", "In", "In", "In", "In", "P", "P", "P", "P", "In", "In", "In", "In", "P", "P", "P", "P", "In", "In", "In", "In", "P", "P", "P", "P", "P", "In", "P", "P", "P", "In", "In", "In", "In", "In", "P", "In", "In", "P", "P", "P", "P", "P", "P", "P", "In", "In", "In", "In", "In", "In", "In", "In", "P", "P", "P", "P", "P", "P", "Re", "Re", "Re", "Re", "Re", "Re", "Re", "Re", "Re", "Re", "Re", "Re", "Re", "Re", "Re", "Re", "Re", "Re", "Re", "Re", "Re", "Re", "Re", "Re", "Re", "Re", "Re", "Re", "Re", "Re", "Re", "Re", "Re", "Re", "Re", "Re", "Re", "Re", "Re", "Re", "Re", "Re", "Re", "Re", "Re", "Re", "Re", "Re", "Re", "Re", "Re", "Re", "Re", "Re", "Re", "Re", "Re", "Re", "Re", "Re", "Re", "Re", "Re", "Re", "Re", "Re", "Re", "Re", "Re", "Re", "Re", "Re", "Re", "Re", "Re"], "cartesian_positions_angstrom": [[-8.332, -8.652, -18.122], [-11.127, -8.652, -18.176], [-5.536, -8.649, -18.198], [-6.933, -11.041, -18.172], [-9.744, -11.042, -18.189], [-8.337, -3.922, -18.099], [-2.772, -3.926, -18.159], [-5.556, -3.926, -18.164], [-4.162, -1.565, -18.06], [-9.736, -6.291, -18.088], [-6.937, -6.29, -18.082], [-4.161, -11.015, -18.02], [-6.962, -1.572, -18.032], [-1.363, -1.574, -18.037], [-4.16, -6.258, -18.027], [-9.736, -9.492, -16.067], [-6.934, -9.49, -16.07], [-9.747, -4.686, -15.993], [-4.166, -9.375, -15.986], [-6.928, -4.683, -15.992], [-4.162, -4.671, -15.959], [-5.528, -2.341, -15.951], [-2.799, -2.337, -15.951], [-8.338, -11.765, -15.946], [-6.939, 0.024, -15.901], [-1.379, 0.018, -15.902], [-2.772, -7.096, -15.883], [-5.555, -7.096, -15.895], [-8.335, -7.067, -15.842], [-8.34, -2.35, -15.781], [-8.331, -8.869, -14.214], [-4.167, -6.182, -14.156], [-9.722, -6.211, -14.13], [-6.94, -6.216, -14.134], [-4.164, -1.44, -14.062], [-8.329, -0.65, -14.031], [-5.667, -9.671, -13.644], [-11.008, -9.666, -13.644], [-1.825, -3.252, -13.583], [-6.52, -3.243, -13.581], [-8.352, -5.96, -11.662], [-4.167, -0.192, -11.692], [-4.176, -5.739, -11.563], [-8.338, -0.198, -11.381], [-10.429, -10.536, -11.376], [-6.251, -10.542, -11.377], [-2.028, -4.337, -11.335], [-6.326, -4.338, -11.337], [-4.172, -7.378, -9.538], [-8.345, -7.4, -9.512], [-10.43, -8.869, -9.438], [-6.261, -8.871, -9.44], [-4.173, -1.446, -9.405], [-8.346, -1.551, -9.258], [-2.123, -2.925, -9.255], [-6.223, -2.927, -9.256], [-8.347, -5.947, -7.36], [-4.172, -5.972, -7.355], [-6.262, -10.3, -7.314], [-10.434, -10.3, -7.313], [-8.348, -11.78, -7.314], [-2.097, -4.487, -7.264], [-6.248, -4.488, -7.263], [-4.173, -11.761, -7.278], [-6.262, -2.952, -5.218], [-2.087, -2.952, -5.218], [-6.262, -8.855, -5.218], [-10.436, -8.855, -5.218], [-8.349, -7.38, -5.218], [-4.174, -7.38, -5.218], [-4.174, -1.476, -5.218], [-8.349, -1.476, -5.218], [-4.174, 0.0, -3.131], [0.0, 0.0, -3.131], [-4.174, -5.904, -3.131], [-8.349, -5.904, -3.131], [-6.262, -4.428, -3.131], [-2.087, -4.428, -3.131], [-6.262, -10.331, -3.131], [-10.436, -10.331, -3.131], [-6.262, -8.855, -1.044], [-10.436, -8.855, -1.044], [-2.087, -2.952, -1.044], [-6.262, -2.952, -1.044], [-4.174, -1.476, -1.044], [-8.349, -1.476, -1.044], [-4.174, -7.38, -1.044], [-8.349, -7.38, -1.044], [-4.174, -5.904, 1.044], [-8.349, -5.904, 1.044], [0.0, 0.0, 1.044], [-4.174, 0.0, 1.044], [-6.262, -10.331, 1.044], [-10.436, -10.331, 1.044], [-2.087, -4.428, 1.044], [-6.262, -4.428, 1.044], [-2.087, -2.952, 3.131], [-6.262, -2.952, 3.131], [-10.436, -8.855, 3.131], [-6.262, -8.855, 3.131], [-4.174, -7.38, 3.131], [-8.349, -7.38, 3.131], [-8.349, -1.476, 3.131], [-4.174, -1.476, 3.131], [0.0, 0.0, 5.218], [-4.174, 0.0, 5.218], [-8.349, -5.904, 5.218], [-4.174, -5.904, 5.218], [-2.087, -4.428, 5.218], [-6.262, -4.428, 5.218], [-10.436, -10.331, 5.218], [-6.262, -10.331, 5.218], [-4.167, -7.417, 7.274], [-6.264, -2.928, 7.288], [-8.36, -7.417, 7.274], [-4.174, -1.472, 7.29], [-8.354, -1.473, 7.289], [-2.09, -2.958, 7.34], [-10.438, -8.892, 7.331], [-6.263, -8.883, 7.351], [-4.123, -5.866, 9.285], [-8.408, -5.865, 9.283], [-6.265, -4.511, 9.285], [-4.201, -0.023, 9.387], [-8.329, -0.023, 9.385], [-2.091, -4.36, 9.486], [-6.265, -10.392, 9.458], [-10.44, -10.321, 9.482], [-4.236, -7.354, 11.33], [-8.298, -7.355, 11.326], [-8.304, -1.622, 11.356], [-4.232, -1.626, 11.356], [-6.27, -3.135, 11.398], [-10.443, -8.758, 11.551], [-6.268, -8.951, 11.582], [-2.092, -3.01, 11.8], [-4.47, -6.292, 13.574], [-8.068, -6.306, 13.573], [-4.78, -0.68, 13.626], [-7.76, -0.667, 13.624], [-2.097, -4.649, 14.009], [-6.264, -3.703, 14.018], [-7.539, -9.402, 14.109], [-4.997, -9.401, 14.11], [-10.444, -9.268, 14.12], [-2.09, -1.4, 14.172], [-6.27, -5.459, 15.764], [-9.038, -10.226, 15.801], [-11.852, -10.224, 15.809], [-2.096, -3.106, 15.868], [-6.271, -10.171, 16.005], [-7.647, -3.104, 15.928], [-4.894, -3.102, 15.923], [-9.082, -5.458, 15.954], [-3.462, -5.458, 15.968], [-7.672, -7.81, 15.942], [-4.878, -7.807, 15.938], [-10.446, -7.804, 15.964], [-6.272, -0.702, 15.999], [-0.735, -0.748, 16.042], [-3.459, -0.75, 16.044], [-10.447, -9.386, 18.005], [-7.638, -4.692, 18.037], [-4.903, -4.686, 18.053], [-4.861, -9.399, 18.075], [-7.682, -9.4, 18.066], [-6.268, -2.331, 18.043], [-2.095, -4.681, 18.07], [-9.058, -2.333, 18.127], [-6.273, -7.046, 18.06], [-3.483, -2.339, 18.122], [-9.052, -7.042, 18.141], [-3.499, -7.047, 18.131], [-6.276, -11.782, 18.166], [-9.064, -11.763, 18.154], [-11.827, -11.765, 18.15], [-3.485, -5.461, 20.363], [-6.278, -5.472, 20.386], [-4.884, -7.829, 20.35], [-9.059, -5.459, 20.384], [-7.65, -7.833, 20.341], [-6.274, -10.189, 20.36], [-10.445, -7.853, 20.331], [-9.062, -10.184, 20.377], [-3.494, -0.747, 20.389], [-11.835, -10.188, 20.368], [-6.279, -0.758, 20.381], [-4.88, -3.114, 20.37], [-0.7, -0.752, 20.394], [-7.653, -3.122, 20.352], [-2.098, -3.109, 20.4], [-3.488, -7.048, 22.576], [-6.27, -7.046, 22.601], [-4.872, -9.415, 22.56], [-9.05, -7.05, 22.54], [-7.656, -9.416, 22.602], [-6.272, -11.773, 22.6], [-10.445, -9.413, 22.63], [-9.057, -11.779, 22.566], [-3.48, -2.326, 22.611], [-11.833, -11.771, 22.592], [-6.273, -2.33, 22.624], [-4.873, -4.693, 22.551], [-9.051, -2.324, 22.583], [-7.655, -4.687, 22.59], [-2.095, -4.704, 22.615], [-3.503, -5.466, 24.824], [-6.256, -5.465, 24.817], [-4.879, -7.848, 24.797], [-9.051, -5.474, 24.802], [-7.666, -7.832, 24.818], [-6.254, -10.203, 24.818], [-10.44, -7.825, 24.808], [-9.052, -10.204, 24.787], [-3.495, -0.738, 24.825], [-11.853, -10.201, 24.816], [-6.264, -0.744, 24.828], [-4.875, -3.124, 24.839], [-0.705, -0.746, 24.801], [-7.669, -3.112, 24.853], [-2.089, -3.111, 24.843]]}}, {"contact_face": "(0001)", "contact_strains_percent": [4.3, -2.2], "area_angstrom2": 73.9, "formula": "In39P43Re66", "electron_barrier_eV": 0.23, "hole_barrier_eV": 1.11, "interface_energy_J_per_m2": 0.94, "k_mesh": [4, 4, 1], "largest_force_eV_per_angstrom": 0.111, "relaxation_settled": true, "thickest_mixed_layer_angstrom": 0.0, "contact_atoms": 66, "contact_atoms_over_3.6_angstrom_from_the_semiconductors": 44, "structure_from_the_learned_potential": {"lattice_angstrom": [[4.174, 5.904, 0.0], [-8.349, 5.904, 0.0], [1.642, 0.14, 40.709]], "species": ["Re", "Re", "Re", "Re", "Re", "Re", "Re", "Re", "Re", "Re", "Re", "Re", "Re", "Re", "Re", "Re", "Re", "Re", "Re", "Re", "Re", "Re", "P", "P", "P", "P", "P", "In", "In", "In", "In", "In", "In", "P", "P", "P", "P", "P", "P", "In", "In", "In", "In", "In", "In", "P", "P", "P", "In", "In", "In", "P", "P", "P", "In", "In", "In", "P", "P", "P", "In", "In", "In", "P", "P", "P", "In", "In", "In", "P", "P", "P", "In", "In", "In", "P", "P", "P", "P", "P", "P", "In", "In", "In", "In", "In", "In", "P", "P", "P", "P", "P", "P", "In", "In", "In", "In", "In", "In", "P", "P", "P", "P", "P", "Re", "Re", "Re", "Re", "Re", "Re", "Re", "Re", "Re", "Re", "Re", "Re", "Re", "Re", "Re", "Re", "Re", "Re", "Re", "Re", "Re", "Re", "Re", "Re", "Re", "Re", "Re", "Re", "Re", "Re", "Re", "Re", "Re", "Re", "Re", "Re", "Re", "Re", "Re", "Re", "Re", "Re", "Re", "Re"], "cartesian_positions_angstrom": [[-5.062, 4.409, -16.032], [-0.152, 4.951, -16.03], [-3.553, 11.403, -16.012], [-2.809, 6.045, -15.992], [2.552, 3.868, -15.998], [-5.404, 7.088, -15.986], [0.219, 2.274, -15.963], [-2.382, 3.329, -15.958], [2.143, 6.565, -15.953], [-0.507, 7.647, -15.945], [-3.155, 8.68, -15.9], [1.444, 5.039, -13.919], [-1.198, 6.208, -13.91], [-3.477, 4.585, -13.901], [-4.209, 9.927, -13.875], [-6.107, 5.603, -13.896], [-1.537, 8.89, -13.811], [-6.422, 8.309, -13.813], [1.106, 7.767, -13.762], [-0.407, 0.77, -13.746], [-0.75, 3.549, -13.662], [-3.745, 7.238, -13.536], [-2.524, 3.407, -12.072], [2.081, 6.374, -12.048], [0.414, 2.253, -12.019], [-4.971, 8.64, -12.008], [-1.967, 7.547, -11.886], [-4.636, 5.448, -11.484], [-3.456, 11.279, -11.465], [-0.284, 5.38, -11.446], [-6.204, 8.834, -9.616], [-2.145, 2.985, -9.472], [-2.091, 8.674, -9.435], [-4.086, 10.287, -9.238], [-4.271, 4.382, -9.224], [0.021, 4.349, -9.212], [-6.254, 7.458, -7.391], [2.1, 7.387, -7.373], [-2.096, 7.316, -7.294], [-8.301, 5.956, -7.262], [0.026, 5.932, -7.244], [-4.237, 5.937, -7.24], [-2.087, 8.855, -5.218], [-6.262, 8.855, -5.218], [-2.087, 2.952, -5.218], [-4.174, 4.428, -5.218], [-4.174, 10.331, -5.218], [0.0, 4.428, -5.218], [-4.174, 5.904, -3.131], [-4.174, 11.807, -3.131], [0.0, 5.904, -3.131], [-2.087, 7.38, -3.131], [-6.262, 7.38, -3.131], [2.087, 7.38, -3.131], [-2.087, 8.855, -1.044], [-6.262, 8.855, -1.044], [-2.087, 2.952, -1.044], [-4.174, 4.428, -1.044], [-4.174, 10.331, -1.044], [0.0, 4.428, -1.044], [-4.174, 5.904, 1.044], [-8.349, 5.904, 1.044], [0.0, 5.904, 1.044], [-2.087, 7.38, 1.044], [-6.262, 7.38, 1.044], [2.087, 7.38, 1.044], [-2.087, 8.855, 3.131], [-6.262, 8.855, 3.131], [-2.087, 2.952, 3.131], [-4.174, 4.428, 3.131], [-4.174, 10.331, 3.131], [0.0, 4.428, 3.131], [-4.174, 5.904, 5.218], [-8.349, 5.904, 5.218], [0.0, 5.904, 5.218], [-2.087, 7.38, 5.218], [-6.262, 7.38, 5.218], [2.087, 7.38, 5.218], [-0.002, 4.391, 7.265], [-4.191, 4.391, 7.278], [-4.173, 10.337, 7.304], [-2.11, 8.84, 7.312], [-6.254, 8.852, 7.325], [-2.094, 2.926, 7.328], [0.004, 5.906, 9.286], [-4.259, 5.903, 9.304], [-8.301, 5.925, 9.368], [-2.118, 7.29, 9.38], [2.091, 7.344, 9.448], [-6.264, 7.44, 9.491], [0.006, 4.342, 11.258], [-4.294, 4.347, 11.294], [-4.104, 10.23, 11.329], [-2.145, 2.969, 11.509], [-2.102, 8.626, 11.541], [-6.24, 8.797, 11.742], [-0.254, 5.36, 13.508], [-3.423, 11.25, 13.527], [-4.582, 5.417, 13.566], [2.106, 6.381, 14.016], [-1.982, 7.532, 14.023], [0.468, 2.278, 14.041], [-2.506, 3.382, 14.086], [-4.938, 8.638, 14.175], [-3.757, 7.205, 15.672], [-0.75, 3.532, 15.704], [-0.406, 0.781, 15.746], [1.19, 7.757, 15.798], [-1.493, 8.924, 15.901], [-6.486, 8.35, 15.922], [-6.068, 5.618, 15.956], [-1.121, 6.211, 15.983], [-3.383, 4.559, 15.972], [1.519, 5.103, 15.998], [-4.152, 9.944, 15.993], [-1.4, 2.051, 17.927], [-2.203, 7.421, 18.029], [-4.07, 3.106, 18.04], [-7.127, 6.864, 18.052], [0.49, 6.352, 18.054], [-4.796, 8.458, 18.063], [-4.439, 5.817, 18.066], [-1.768, 4.715, 18.065], [3.151, 5.274, 18.077], [-2.537, 10.087, 18.08], [0.824, 3.641, 18.122], [-1.151, 6.168, 20.27], [-1.514, 8.851, 20.276], [-4.188, 9.924, 20.288], [1.507, 5.094, 20.294], [-3.427, 4.56, 20.28], [-6.079, 5.638, 20.296], [-0.398, 0.819, 20.293], [1.162, 7.783, 20.287], [-3.794, 7.248, 20.314], [-6.443, 8.31, 20.262], [-0.783, 3.47, 20.302], [-2.165, 7.412, 22.469], [-2.534, 10.079, 22.489], [3.149, 5.262, 22.491], [0.478, 6.339, 22.488], [-4.442, 5.803, 22.498], [-7.112, 6.876, 22.498], [-1.416, 2.036, 22.519], [-4.082, 3.106, 22.479], [-4.843, 8.472, 22.526], [0.858, 3.64, 22.48], [-1.777, 4.725, 22.506]]}, "structure_relaxed_in_r2scan": {"lattice_angstrom": [[4.174, 5.904, 0.0], [-8.349, 5.904, 0.0], [1.668, 0.148, 40.789]], "species": ["Re", "Re", "Re", "Re", "Re", "Re", "Re", "Re", "Re", "Re", "Re", "Re", "Re", "Re", "Re", "Re", "Re", "Re", "Re", "Re", "Re", "Re", "P", "P", "P", "P", "P", "In", "In", "In", "In", "In", "In", "P", "P", "P", "P", "P", "P", "In", "In", "In", "In", "In", "In", "P", "P", "P", "In", "In", "In", "P", "P", "P", "In", "In", "In", "P", "P", "P", "In", "In", "In", "P", "P", "P", "In", "In", "In", "P", "P", "P", "In", "In", "In", "P", "P", "P", "P", "P", "P", "In", "In", "In", "In", "In", "In", "P", "P", "P", "P", "P", "P", "In", "In", "In", "In", "In", "In", "P", "P", "P", "P", "P", "Re", "Re", "Re", "Re", "Re", "Re", "Re", "Re", "Re", "Re", "Re", "Re", "Re", "Re", "Re", "Re", "Re", "Re", "Re", "Re", "Re", "Re", "Re", "Re", "Re", "Re", "Re", "Re", "Re", "Re", "Re", "Re", "Re", "Re", "Re", "Re", "Re", "Re", "Re", "Re", "Re", "Re", "Re", "Re"], "cartesian_positions_angstrom": [[-5.08, 4.418, -16.062], [-0.206, 4.956, -16.047], [-3.573, 11.413, -16.048], [-2.835, 6.061, -16.0], [2.541, 3.889, -16.054], [-5.405, 7.084, -16.019], [0.198, 2.276, -15.993], [-2.416, 3.321, -15.972], [2.102, 6.564, -16.003], [-0.527, 7.65, -16.008], [-3.17, 8.69, -15.92], [1.394, 5.042, -13.99], [-1.204, 6.239, -13.95], [-3.498, 4.575, -13.96], [-4.275, 9.904, -13.932], [-6.129, 5.59, -13.926], [-1.56, 8.885, -13.858], [-6.472, 8.268, -13.935], [1.104, 7.755, -13.818], [-0.445, 0.755, -13.819], [-0.801, 3.536, -13.699], [-3.77, 7.24, -13.523], [-2.583, 3.358, -12.087], [2.046, 6.348, -12.082], [0.405, 2.194, -12.074], [-5.086, 8.623, -12.05], [-1.984, 7.533, -11.91], [-4.627, 5.437, -11.514], [-3.46, 11.233, -11.522], [-0.305, 5.306, -11.492], [-6.158, 8.9, -9.57], [-2.135, 2.932, -9.475], [-2.087, 8.676, -9.416], [-4.057, 10.333, -9.262], [-4.256, 4.382, -9.257], [0.012, 4.333, -9.235], [-6.244, 7.473, -7.379], [2.096, 7.378, -7.342], [-2.1, 7.307, -7.274], [-8.29, 5.97, -7.261], [0.023, 5.917, -7.265], [-4.244, 5.923, -7.258], [-2.087, 8.855, -5.218], [-6.262, 8.855, -5.218], [-2.087, 2.952, -5.218], [-4.174, 4.428, -5.218], [-4.174, 10.331, -5.218], [0.0, 4.428, -5.218], [-4.174, 5.904, -3.131], [-4.174, 11.807, -3.131], [0.0, 5.904, -3.131], [-2.087, 7.38, -3.131], [-6.262, 7.38, -3.131], [2.087, 7.38, -3.131], [-2.087, 8.855, -1.044], [-6.262, 8.855, -1.044], [-2.087, 2.952, -1.044], [-4.174, 4.428, -1.044], [-4.174, 10.331, -1.044], [0.0, 4.428, -1.044], [-4.174, 5.904, 1.044], [-8.349, 5.904, 1.044], [0.0, 5.904, 1.044], [-2.087, 7.38, 1.044], [-6.262, 7.38, 1.044], [2.087, 7.38, 1.044], [-2.087, 8.855, 3.131], [-6.262, 8.855, 3.131], [-2.087, 2.952, 3.131], [-4.174, 4.428, 3.131], [-4.174, 10.331, 3.131], [0.0, 4.428, 3.131], [-4.174, 5.904, 5.218], [-8.349, 5.904, 5.218], [0.0, 5.904, 5.218], [-2.087, 7.38, 5.218], [-6.262, 7.38, 5.218], [2.087, 7.38, 5.218], [0.012, 4.404, 7.267], [-4.178, 4.395, 7.272], [-4.152, 10.357, 7.307], [-2.098, 8.842, 7.318], [-6.233, 8.87, 7.319], [-2.077, 2.932, 7.333], [0.03, 5.901, 9.311], [-4.247, 5.899, 9.309], [-8.263, 5.963, 9.37], [-2.098, 7.284, 9.359], [2.109, 7.356, 9.438], [-6.228, 7.473, 9.468], [0.036, 4.353, 11.302], [-4.261, 4.369, 11.322], [-4.046, 10.304, 11.355], [-2.113, 2.968, 11.513], [-2.082, 8.641, 11.512], [-6.158, 8.865, 11.687], [-0.249, 5.298, 13.58], [-3.409, 11.157, 13.619], [-4.57, 5.441, 13.578], [2.11, 6.403, 14.066], [-1.988, 7.49, 14.018], [0.465, 2.21, 14.101], [-2.538, 3.341, 14.112], [-5.032, 8.628, 14.171], [-3.8, 7.184, 15.66], [-0.759, 3.527, 15.738], [-0.409, 0.765, 15.829], [1.16, 7.753, 15.865], [-1.552, 8.917, 15.891], [-6.512, 8.316, 16.011], [-6.066, 5.569, 16.001], [-1.139, 6.236, 16.046], [-3.382, 4.547, 16.012], [1.497, 5.099, 16.018], [-4.203, 9.889, 16.038], [-1.43, 2.026, 17.961], [-2.219, 7.402, 18.034], [-4.096, 3.087, 18.057], [-7.167, 6.803, 18.087], [0.493, 6.32, 18.084], [-4.826, 8.432, 18.068], [-4.45, 5.795, 18.069], [-1.789, 4.676, 18.08], [3.117, 5.239, 18.11], [-2.569, 10.057, 18.132], [0.804, 3.606, 18.141], [-1.145, 6.203, 20.319], [-1.483, 8.866, 20.305], [-4.179, 9.943, 20.334], [1.511, 5.121, 20.354], [-3.416, 4.59, 20.34], [-6.073, 5.666, 20.355], [-0.391, 0.84, 20.354], [1.171, 7.802, 20.351], [-3.792, 7.278, 20.384], [-6.447, 8.34, 20.322], [-0.783, 3.509, 20.367], [-2.179, 7.388, 22.45], [-2.565, 10.059, 22.521], [3.106, 5.239, 22.508], [0.458, 6.316, 22.508], [-4.47, 5.767, 22.517], [-7.125, 6.85, 22.523], [-1.45, 2.013, 22.532], [-4.107, 3.096, 22.493], [-4.853, 8.438, 22.549], [0.839, 3.602, 22.486], [-1.802, 4.695, 22.54]]}}, {"contact_face": "(0001)", "contact_strains_percent": [4.3, -2.2], "area_angstrom2": 73.9, "formula": "In42P45Re66", "electron_barrier_eV": 0.13, "hole_barrier_eV": 1.2, "interface_energy_J_per_m2": 1.07, "k_mesh": [4, 4, 1], "largest_force_eV_per_angstrom": 0.082, "relaxation_settled": true, "thickest_mixed_layer_angstrom": 0.0, "contact_atoms": 66, "contact_atoms_over_3.6_angstrom_from_the_semiconductors": 44, "structure_from_the_learned_potential": {"lattice_angstrom": [[4.174, 5.904, 0.0], [-8.349, 5.904, 0.0], [2.6, -4.291, 42.749]], "species": ["Re", "Re", "Re", "Re", "Re", "Re", "Re", "Re", "Re", "Re", "Re", "Re", "Re", "Re", "Re", "Re", "Re", "Re", "Re", "Re", "Re", "Re", "P", "P", "P", "P", "P", "In", "In", "In", "In", "In", "In", "P", "P", "P", "P", "P", "In", "In", "P", "In", "In", "In", "P", "P", "In", "P", "In", "In", "In", "P", "P", "P", "In", "In", "In", "P", "P", "P", "In", "In", "In", "P", "P", "P", "In", "In", "In", "P", "P", "P", "In", "In", "In", "P", "P", "P", "In", "In", "In", "P", "P", "P", "P", "P", "In", "In", "P", "In", "In", "In", "P", "In", "P", "P", "P", "P", "P", "In", "In", "In", "In", "In", "In", "P", "P", "P", "P", "Re", "Re", "Re", "Re", "Re", "Re", "Re", "Re", "Re", "Re", "Re", "Re", "Re", "Re", "Re", "Re", "Re", "Re", "Re", "Re", "Re", "Re", "Re", "Re", "Re", "Re", "Re", "Re", "Re", "Re", "Re", "Re", "Re", "Re", "Re", "Re", "Re", "Re", "Re", "Re", "Re", "Re", "Re", "Re"], "cartesian_positions_angstrom": [[-6.282, 6.674, -18.129], [-2.88, 9.872, -18.087], [-0.973, 7.756, -18.059], [-5.53, 9.385, -18.07], [-3.643, 7.225, -18.068], [0.132, 2.921, -18.06], [-1.757, 5.063, -18.02], [-2.494, 2.412, -17.98], [-4.39, 4.552, -18.018], [0.91, 5.614, -17.982], [3.564, 6.128, -17.993], [-6.672, 8.256, -16.016], [-7.328, 5.554, -15.982], [-2.139, 6.701, -15.934], [-1.401, 9.331, -15.925], [0.517, 7.245, -15.882], [-4.025, 8.783, -15.883], [-4.818, 6.176, -15.859], [-0.959, 1.76, -15.816], [2.449, 4.98, -15.794], [-0.26, 4.516, -15.787], [-2.968, 4.021, -15.738], [3.842, 5.931, -14.15], [0.878, 5.678, -14.108], [0.305, 2.882, -14.13], [-1.766, 5.297, -14.079], [-4.652, 4.686, -14.019], [-5.406, 8.247, -13.561], [-2.406, 8.416, -13.548], [-2.438, 2.516, -13.479], [-0.004, 5.789, -11.598], [-0.035, 0.169, -11.582], [-4.161, 5.641, -11.524], [-6.139, 7.27, -11.367], [-2.119, 7.245, -11.346], [1.995, 7.41, -11.226], [-4.154, 10.38, -9.524], [0.034, 4.396, -9.435], [-6.202, 8.867, -9.382], [-2.129, 8.826, -9.362], [-4.194, 4.354, -9.341], [-2.07, 2.999, -9.218], [-4.149, 11.778, -7.333], [0.005, 5.894, -7.318], [-6.259, 7.39, -7.313], [-2.095, 7.357, -7.293], [-4.192, 5.91, -7.289], [2.11, 7.332, -7.253], [-2.087, 8.855, -5.218], [-6.262, 8.855, -5.218], [-2.087, 2.952, -5.218], [-4.174, 4.428, -5.218], [-4.174, 10.331, -5.218], [0.0, 4.428, -5.218], [-4.174, 5.904, -3.131], [-4.174, 11.807, -3.131], [0.0, 5.904, -3.131], [-2.087, 7.38, -3.131], [-6.262, 7.38, -3.131], [2.087, 7.38, -3.131], [-2.087, 8.855, -1.044], [-6.262, 8.855, -1.044], [-2.087, 2.952, -1.044], [-4.174, 4.428, -1.044], [-4.174, 10.331, -1.044], [0.0, 4.428, -1.044], [-4.174, 5.904, 1.044], [-8.349, 5.904, 1.044], [0.0, 5.904, 1.044], [-2.087, 7.38, 1.044], [-6.262, 7.38, 1.044], [2.087, 7.38, 1.044], [-2.087, 8.855, 3.131], [-6.262, 8.855, 3.131], [-2.087, 2.952, 3.131], [-4.174, 4.428, 3.131], [-4.174, 10.331, 3.131], [0.0, 4.428, 3.131], [-4.174, 5.904, 5.218], [-8.349, 5.904, 5.218], [0.0, 5.904, 5.218], [-2.087, 7.38, 5.218], [-6.262, 7.38, 5.218], [2.087, 7.38, 5.218], [-4.174, 4.387, 7.268], [-4.18, 10.3, 7.275], [2.071, 2.956, 7.29], [-2.084, 2.944, 7.312], [-0.007, 4.439, 7.32], [-2.092, 8.819, 7.341], [4.103, 5.938, 9.275], [-4.14, 5.881, 9.299], [-6.252, 7.283, 9.327], [0.015, 5.925, 9.393], [-2.112, 1.533, 9.476], [-2.09, 7.375, 9.508], [-4.289, 10.334, 11.289], [0.081, 4.252, 11.319], [-4.19, 4.405, 11.351], [-6.223, 8.638, 11.453], [-2.164, 8.935, 11.568], [-2.101, 2.946, 11.661], [-4.299, 11.556, 13.497], [-4.381, 5.57, 13.557], [0.757, 5.107, 13.555], [-6.369, 7.785, 13.953], [-1.707, 6.158, 14.056], [-2.222, 2.085, 14.112], [-2.484, 9.347, 14.145], [2.353, 6.144, 15.692], [1.646, 3.448, 15.78], [-2.149, 7.725, 15.816], [-4.878, 7.248, 15.827], [-2.91, 5.098, 15.903], [-4.061, 9.911, 15.887], [-0.984, 3.021, 15.898], [-7.497, 6.72, 15.898], [0.47, 8.375, 15.925], [-5.529, 4.535, 15.931], [-0.299, 5.668, 16.003], [-2.177, 1.822, 17.97], [-5.229, 8.817, 17.985], [-5.993, 6.165, 17.988], [3.86, 5.609, 17.993], [-3.339, 6.691, 18.013], [0.486, 2.372, 17.998], [-2.575, 9.366, 18.047], [-1.438, 4.513, 18.05], [1.261, 5.041, 18.053], [-0.691, 7.238, 18.071], [-4.084, 3.984, 18.096], [-4.089, 9.915, 20.247], [-4.847, 7.234, 20.267], [-5.614, 4.559, 20.273], [2.38, 6.149, 20.265], [1.624, 3.452, 20.276], [-7.496, 6.68, 20.253], [0.495, 8.291, 20.269], [-0.269, 5.611, 20.255], [-1.027, 2.909, 20.245], [-2.191, 7.771, 20.281], [-2.943, 5.108, 20.288], [-5.205, 8.821, 22.492], [-5.987, 6.156, 22.494], [-2.578, 9.354, 22.484], [1.238, 5.059, 22.462], [0.477, 2.364, 22.474], [3.89, 5.593, 22.478], [-0.687, 7.201, 22.462], [-1.428, 4.504, 22.433], [-2.174, 1.825, 22.453], [-3.345, 6.689, 22.48], [-4.098, 3.996, 22.459]]}, "structure_relaxed_in_r2scan": {"lattice_angstrom": [[4.174, 5.904, 0.0], [-8.349, 5.904, 0.0], [2.607, -4.301, 42.82]], "species": ["Re", "Re", "Re", "Re", "Re", "Re", "Re", "Re", "Re", "Re", "Re", "Re", "Re", "Re", "Re", "Re", "Re", "Re", "Re", "Re", "Re", "Re", "P", "P", "P", "P", "P", "In", "In", "In", "In", "In", "In", "P", "P", "P", "P", "P", "In", "In", "P", "In", "In", "In", "P", "P", "In", "P", "In", "In", "In", "P", "P", "P", "In", "In", "In", "P", "P", "P", "In", "In", "In", "P", "P", "P", "In", "In", "In", "P", "P", "P", "In", "In", "In", "P", "P", "P", "In", "In", "In", "P", "P", "P", "P", "P", "In", "In", "P", "In", "In", "In", "P", "In", "P", "P", "P", "P", "P", "In", "In", "In", "In", "In", "In", "P", "P", "P", "P", "Re", "Re", "Re", "Re", "Re", "Re", "Re", "Re", "Re", "Re", "Re", "Re", "Re", "Re", "Re", "Re", "Re", "Re", "Re", "Re", "Re", "Re", "Re", "Re", "Re", "Re", "Re", "Re", "Re", "Re", "Re", "Re", "Re", "Re", "Re", "Re", "Re", "Re", "Re", "Re", "Re", "Re", "Re", "Re"], "cartesian_positions_angstrom": [[-6.269, 6.736, -18.179], [-2.882, 9.924, -18.107], [-0.961, 7.787, -18.102], [-5.526, 9.421, -18.093], [-3.644, 7.289, -18.057], [0.143, 2.947, -18.051], [-1.766, 5.106, -18.022], [-2.503, 2.442, -18.062], [-4.398, 4.586, -18.018], [0.909, 5.661, -18.006], [3.588, 6.166, -18.025], [-6.673, 8.284, -16.025], [-7.363, 5.612, -16.02], [-2.128, 6.693, -15.963], [-1.41, 9.348, -15.987], [0.528, 7.223, -15.921], [-4.033, 8.829, -15.939], [-4.83, 6.168, -15.896], [-0.981, 1.804, -15.887], [2.421, 5.034, -15.879], [-0.25, 4.521, -15.871], [-2.966, 4.011, -15.794], [3.829, 5.909, -14.176], [0.846, 5.681, -14.112], [0.274, 2.908, -14.13], [-1.758, 5.277, -14.104], [-4.631, 4.654, -14.055], [-5.401, 8.175, -13.592], [-2.424, 8.388, -13.609], [-2.449, 2.537, -13.502], [-0.014, 5.788, -11.57], [-0.057, 0.197, -11.565], [-4.132, 5.622, -11.528], [-6.128, 7.239, -11.384], [-2.117, 7.264, -11.384], [1.962, 7.426, -11.243], [-4.17, 10.382, -9.508], [0.034, 4.379, -9.423], [-6.197, 8.843, -9.398], [-2.133, 8.83, -9.385], [-4.196, 4.36, -9.322], [-2.081, 2.993, -9.224], [-4.154, 11.778, -7.341], [0.002, 5.888, -7.334], [-6.263, 7.389, -7.303], [-2.094, 7.368, -7.297], [-4.19, 5.914, -7.297], [2.104, 7.334, -7.246], [-2.087, 8.855, -5.218], [-6.262, 8.855, -5.218], [-2.087, 2.952, -5.218], [-4.174, 4.428, -5.218], [-4.174, 10.331, -5.218], [0.0, 4.428, -5.218], [-4.174, 5.904, -3.131], [-4.174, 11.807, -3.131], [0.0, 5.904, -3.131], [-2.087, 7.38, -3.131], [-6.262, 7.38, -3.131], [2.087, 7.38, -3.131], [-2.087, 8.855, -1.044], [-6.262, 8.855, -1.044], [-2.087, 2.952, -1.044], [-4.174, 4.428, -1.044], [-4.174, 10.331, -1.044], [0.0, 4.428, -1.044], [-4.174, 5.904, 1.044], [-8.349, 5.904, 1.044], [0.0, 5.904, 1.044], [-2.087, 7.38, 1.044], [-6.262, 7.38, 1.044], [2.087, 7.38, 1.044], [-2.087, 8.855, 3.131], [-6.262, 8.855, 3.131], [-2.087, 2.952, 3.131], [-4.174, 4.428, 3.131], [-4.174, 10.331, 3.131], [0.0, 4.428, 3.131], [-4.174, 5.904, 5.218], [-8.349, 5.904, 5.218], [0.0, 5.904, 5.218], [-2.087, 7.38, 5.218], [-6.262, 7.38, 5.218], [2.087, 7.38, 5.218], [-4.178, 4.395, 7.261], [-4.186, 10.308, 7.271], [2.068, 2.954, 7.305], [-2.087, 2.949, 7.318], [-0.008, 4.444, 7.315], [-2.094, 8.827, 7.344], [4.093, 5.935, 9.291], [-4.148, 5.879, 9.306], [-6.262, 7.285, 9.323], [0.008, 5.928, 9.401], [-2.121, 1.539, 9.459], [-2.1, 7.38, 9.474], [-4.298, 10.348, 11.314], [0.077, 4.273, 11.345], [-4.225, 4.419, 11.37], [-6.232, 8.642, 11.46], [-2.177, 8.9, 11.577], [-2.115, 2.982, 11.634], [-4.312, 11.504, 13.546], [-4.38, 5.59, 13.577], [0.752, 5.033, 13.614], [-6.336, 7.79, 13.976], [-1.719, 6.246, 14.085], [-2.255, 2.094, 14.106], [-2.539, 9.3, 14.157], [2.364, 6.167, 15.738], [1.634, 3.433, 15.823], [-2.119, 7.755, 15.893], [-4.866, 7.245, 15.903], [-2.922, 5.114, 15.926], [-4.04, 9.914, 15.96], [-0.962, 2.995, 15.91], [-7.46, 6.702, 15.923], [0.47, 8.353, 15.944], [-5.519, 4.529, 15.933], [-0.318, 5.66, 16.021], [-2.186, 1.831, 17.955], [-5.228, 8.806, 18.035], [-5.983, 6.15, 18.026], [3.877, 5.625, 18.04], [-3.318, 6.657, 18.026], [0.497, 2.359, 18.018], [-2.569, 9.376, 18.032], [-1.437, 4.5, 18.058], [1.268, 5.042, 18.02], [-0.685, 7.201, 18.14], [-4.085, 3.98, 18.101], [-4.055, 9.946, 20.304], [-4.813, 7.256, 20.29], [-5.567, 4.575, 20.326], [2.4, 6.176, 20.312], [1.636, 3.493, 20.341], [-7.469, 6.718, 20.317], [0.53, 8.344, 20.314], [-0.222, 5.64, 20.287], [-1.011, 2.949, 20.295], [-2.167, 7.811, 20.354], [-2.896, 5.142, 20.34], [-5.207, 8.802, 22.48], [-5.985, 6.132, 22.489], [-2.58, 9.354, 22.511], [1.228, 5.05, 22.481], [0.469, 2.351, 22.496], [3.868, 5.594, 22.484], [-0.69, 7.176, 22.452], [-1.428, 4.487, 22.443], [-2.178, 1.823, 22.475], [-3.346, 6.66, 22.507], [-4.103, 3.974, 22.478]]}}, {"contact_face": "(10-10)", "contact_strains_percent": [3.0, -2.8], "area_angstrom2": 98.6, "formula": "In56P60Re96", "electron_barrier_eV": 0.26, "hole_barrier_eV": 1.07, "interface_energy_J_per_m2": 1.33, "rough_electron_barriers_at_the_semiconductors_upper_and_lower_faces_from_the_field_in_its_middle_eV": [0.17, 0.35], "k_mesh": [4, 2, 1], "largest_force_eV_per_angstrom": 0.101, "relaxation_settled": true, "thickest_mixed_layer_angstrom": 0.0, "contact_atoms": 96, "contact_atoms_over_3.6_angstrom_from_the_semiconductors": 64, "structure_from_the_learned_potential": {"lattice_angstrom": [[4.174, 5.904, 0.0], [-12.523, 5.904, 0.0], [-0.049, 0.155, 43.984]], "species": ["Re", "Re", "Re", "Re", "Re", "Re", "Re", "Re", "Re", "Re", "Re", "Re", "Re", "Re", "Re", "Re", "Re", "Re", "Re", "Re", "Re", "Re", "Re", "Re", "Re", "Re", "Re", "Re", "Re", "Re", "Re", "Re", "P", "P", "P", "P", "P", "P", "In", "In", "In", "In", "In", "In", "P", "P", "In", "In", "P", "P", "P", "P", "P", "In", "In", "P", "In", "In", "P", "In", "In", "P", "In", "P", "In", "P", "In", "In", "In", "In", "P", "P", "P", "P", "In", "In", "In", "In", "P", "P", "P", "P", "In", "In", "In", "In", "P", "P", "P", "P", "In", "In", "In", "In", "P", "P", "P", "P", "In", "In", "In", "In", "P", "P", "P", "P", "In", "In", "In", "In", "P", "P", "P", "P", "P", "P", "In", "In", "P", "In", "P", "In", "In", "In", "In", "P", "P", "In", "P", "P", "P", "P", "P", "P", "In", "In", "In", "In", "In", "In", "P", "In", "In", "P", "P", "P", "P", "P", "Re", "Re", "Re", "Re", "Re", "Re", "Re", "Re", "Re", "Re", "Re", "Re", "Re", "Re", "Re", "Re", "Re", "Re", "Re", "Re", "Re", "Re", "Re", "Re", "Re", "Re", "Re", "Re", "Re", "Re", "Re", "Re", "Re", "Re", "Re", "Re", "Re", "Re", "Re", "Re", "Re", "Re", "Re", "Re", "Re", "Re", "Re", "Re", "Re", "Re", "Re", "Re", "Re", "Re", "Re", "Re", "Re", "Re", "Re", "Re", "Re", "Re", "Re", "Re"], "cartesian_positions_angstrom": [[1.635, 2.403, -18.854], [0.558, 6.82, -18.816], [-1.989, 6.114, -18.825], [-4.615, 5.359, -18.824], [-8.286, 9.056, -18.828], [-7.252, 4.608, -18.829], [-5.706, 9.796, -18.818], [-0.98, 1.676, -18.791], [-3.865, 7.968, -18.082], [2.404, 5.009, -18.067], [-2.795, 3.506, -18.017], [-9.078, 6.413, -18.029], [-6.461, 7.197, -18.035], [-11.693, 5.72, -17.995], [-5.394, 2.787, -17.991], [-0.192, 4.269, -17.978], [-9.558, 8.637, -16.531], [-3.22, 5.693, -16.519], [-5.998, 5.025, -16.488], [-2.378, 1.329, -16.469], [0.389, 2.023, -16.464], [-8.605, 4.258, -16.445], [-7.0, 9.429, -16.432], [-0.702, 6.453, -16.282], [-2.597, 8.285, -15.82], [-5.117, 7.488, -15.75], [1.184, 4.532, -15.698], [3.617, 5.415, -15.676], [-7.835, 6.953, -15.7], [-4.12, 3.313, -15.628], [-1.456, 3.753, -15.584], [-10.408, 6.035, -15.561], [-0.947, 1.596, -14.527], [-4.568, 5.497, -14.531], [-7.036, 4.259, -14.446], [-0.308, 5.242, -14.058], [-8.69, 5.578, -13.964], [-7.508, 10.721, -13.871], [-10.496, 8.485, -13.886], [-6.552, 8.381, -13.574], [-1.205, 7.903, -13.53], [-2.724, 3.356, -13.095], [-4.091, 5.659, -11.725], [-12.426, 5.989, -11.621], [-10.437, 7.626, -11.481], [-2.105, 1.414, -11.427], [0.016, 5.775, -11.413], [-8.422, 6.049, -11.407], [-6.159, 7.25, -11.379], [-2.09, 7.248, -11.315], [-8.28, 10.399, -9.476], [-8.366, 4.438, -9.436], [-4.153, 4.42, -9.409], [-6.251, 8.842, -9.386], [-6.248, 2.998, -9.38], [-0.035, 4.342, -9.338], [2.142, 3.062, -9.333], [-2.131, 2.857, -9.32], [-10.404, 7.393, -7.321], [-8.311, 11.804, -7.315], [-4.178, 5.894, -7.314], [-2.109, 7.395, -7.314], [-8.339, 5.898, -7.305], [-6.259, 7.378, -7.303], [-0.036, 5.906, -7.294], [-2.084, 1.413, -7.25], [-6.262, 8.855, -5.218], [-6.262, 2.952, -5.218], [-10.436, 8.855, -5.218], [-2.087, 2.952, -5.218], [-8.349, 4.428, -5.218], [-4.174, 4.428, -5.218], [-8.349, 10.331, -5.218], [0.0, 4.428, -5.218], [-8.349, 5.904, -3.131], [-4.174, 5.904, -3.131], [-12.524, 5.904, -3.131], [0.0, 5.904, -3.131], [-6.262, 7.38, -3.131], [-2.087, 7.38, -3.131], [-10.436, 7.38, -3.131], [-2.087, 1.476, -3.131], [-6.262, 8.855, -1.044], [-6.262, 2.952, -1.044], [-10.436, 8.855, -1.044], [-2.087, 2.952, -1.044], [-8.349, 4.428, -1.044], [-4.174, 4.428, -1.044], [-8.349, 10.331, -1.044], [0.0, 4.428, -1.044], [-8.349, 5.904, 1.044], [-4.174, 5.904, 1.044], [-12.524, 5.904, 1.044], [0.0, 5.904, 1.044], [-6.262, 7.38, 1.044], [-2.087, 7.38, 1.044], [-10.436, 7.38, 1.044], [-2.087, 1.476, 1.044], [-6.262, 8.855, 3.131], [-6.262, 2.952, 3.131], [-10.436, 8.855, 3.131], [-2.087, 2.952, 3.131], [-8.349, 4.428, 3.131], [-4.174, 4.428, 3.131], [-8.349, 10.331, 3.131], [0.0, 4.428, 3.131], [-8.349, 5.904, 5.218], [-4.174, 5.904, 5.218], [-12.524, 5.904, 5.218], [0.0, 5.904, 5.218], [-6.262, 7.38, 5.218], [-2.087, 7.38, 5.218], [-10.436, 7.38, 5.218], [-2.087, 1.476, 5.218], [-8.336, 4.379, 7.271], [-4.189, 4.425, 7.284], [2.081, 2.985, 7.284], [-2.12, 2.947, 7.29], [-8.329, 10.321, 7.286], [-6.26, 8.833, 7.316], [-0.036, 4.418, 7.32], [-2.073, 8.804, 7.367], [-8.369, 5.901, 9.285], [0.022, 0.077, 9.285], [-4.152, 5.926, 9.328], [-2.141, 1.386, 9.319], [-10.403, 7.42, 9.386], [-0.063, 5.84, 9.442], [-6.278, 7.34, 9.429], [-2.083, 7.414, 9.583], [-4.129, 4.324, 11.291], [-8.433, 4.395, 11.314], [-8.322, 10.479, 11.37], [-0.022, 4.18, 11.431], [-6.363, 8.877, 11.458], [-2.139, 2.691, 11.486], [-10.305, 8.865, 11.497], [-6.317, 3.035, 11.78], [-3.294, 5.68, 13.225], [-8.888, 5.542, 13.485], [-2.119, 1.155, 13.578], [-0.167, 5.067, 13.754], [-8.433, 11.366, 13.767], [-9.698, 7.937, 13.876], [-6.585, 8.492, 14.075], [-6.175, 6.232, 14.093], [-2.622, 8.494, 14.414], [-4.077, 3.295, 14.515], [-8.397, 9.169, 15.497], [-0.971, 1.799, 15.568], [0.592, 7.084, 15.568], [-2.092, 6.385, 15.572], [-7.295, 4.694, 15.625], [-5.786, 10.007, 15.668], [1.481, 2.646, 15.686], [-4.631, 5.382, 15.698], [-6.503, 7.318, 16.356], [-9.173, 6.63, 16.386], [2.34, 5.119, 16.418], [-0.257, 4.457, 16.436], [-5.456, 2.904, 16.443], [-11.757, 5.901, 16.434], [-3.968, 8.103, 16.457], [-2.715, 3.653, 16.463], [-2.32, 1.444, 17.939], [-7.045, 9.525, 17.94], [-9.659, 8.831, 17.951], [-3.358, 5.898, 17.968], [-5.995, 5.155, 17.97], [-0.756, 6.641, 17.98], [-8.607, 4.427, 17.975], [0.26, 2.211, 18.031], [-7.83, 6.993, 18.725], [-10.429, 6.26, 18.754], [3.675, 5.498, 18.765], [1.059, 4.791, 18.775], [-2.616, 8.457, 18.773], [-4.137, 3.296, 18.783], [-5.234, 7.709, 18.785], [-1.537, 4.063, 18.836], [-1.034, 1.812, 20.378], [0.536, 6.998, 20.373], [1.578, 2.558, 20.368], [-7.296, 4.777, 20.364], [-2.072, 6.27, 20.378], [-5.74, 9.945, 20.348], [-4.679, 5.508, 20.364], [-8.343, 9.202, 20.355], [-2.856, 3.668, 21.198], [-5.465, 2.936, 21.179], [-0.245, 4.408, 21.186], [-9.12, 6.616, 21.169], [-3.907, 8.105, 21.176], [-11.731, 5.882, 21.174], [-6.522, 7.354, 21.166], [2.361, 5.146, 21.184], [-2.335, 1.453, 22.77], [-0.766, 6.622, 22.763], [0.263, 2.194, 22.756], [-8.606, 4.407, 22.748], [-3.38, 5.887, 22.758], [-7.036, 9.57, 22.744], [-5.99, 5.149, 22.75], [-9.643, 8.834, 22.751], [-4.158, 3.306, 23.571], [-2.59, 8.472, 23.559], [-1.551, 4.042, 23.585], [-10.43, 6.251, 23.558], [-5.215, 7.724, 23.548], [3.668, 5.518, 23.57], [-7.826, 6.983, 23.564], [1.052, 4.771, 23.572]]}, "structure_relaxed_in_r2scan": {"lattice_angstrom": [[4.174, 5.904, 0.0], [-12.523, 5.904, 0.0], [-0.034, 0.186, 44.106]], "species": ["Re", "Re", "Re", "Re", "Re", "Re", "Re", "Re", "Re", "Re", "Re", "Re", "Re", "Re", "Re", "Re", "Re", "Re", "Re", "Re", "Re", "Re", "Re", "Re", "Re", "Re", "Re", "Re", "Re", "Re", "Re", "Re", "P", "P", "P", "P", "P", "P", "In", "In", "In", "In", "In", "In", "P", "P", "In", "In", "P", "P", "P", "P", "P", "In", "In", "P", "In", "In", "P", "In", "In", "P", "In", "P", "In", "P", "In", "In", "In", "In", "P", "P", "P", "P", "In", "In", "In", "In", "P", "P", "P", "P", "In", "In", "In", "In", "P", "P", "P", "P", "In", "In", "In", "In", "P", "P", "P", "P", "In", "In", "In", "In", "P", "P", "P", "P", "In", "In", "In", "In", "P", "P", "P", "P", "P", "P", "In", "In", "P", "In", "P", "In", "In", "In", "In", "P", "P", "In", "P", "P", "P", "P", "P", "P", "In", "In", "In", "In", "In", "In", "P", "In", "In", "P", "P", "P", "P", "P", "Re", "Re", "Re", "Re", "Re", "Re", "Re", "Re", "Re", "Re", "Re", "Re", "Re", "Re", "Re", "Re", "Re", "Re", "Re", "Re", "Re", "Re", "Re", "Re", "Re", "Re", "Re", "Re", "Re", "Re", "Re", "Re", "Re", "Re", "Re", "Re", "Re", "Re", "Re", "Re", "Re", "Re", "Re", "Re", "Re", "Re", "Re", "Re", "Re", "Re", "Re", "Re", "Re", "Re", "Re", "Re", "Re", "Re", "Re", "Re", "Re", "Re", "Re", "Re"], "cartesian_positions_angstrom": [[1.605, 2.378, -18.928], [0.534, 6.764, -18.902], [-2.023, 6.053, -18.88], [-4.641, 5.338, -18.897], [-8.303, 8.996, -18.89], [-7.258, 4.563, -18.92], [-5.712, 9.727, -18.887], [-1.004, 1.622, -18.895], [-3.882, 7.962, -18.158], [2.381, 4.992, -18.172], [-2.803, 3.432, -18.085], [-9.094, 6.38, -18.081], [-6.464, 7.184, -18.101], [-11.704, 5.676, -18.042], [-5.413, 2.738, -18.031], [-0.205, 4.212, -18.004], [-9.588, 8.574, -16.591], [-3.293, 5.66, -16.571], [-6.023, 4.947, -16.568], [-2.368, 1.266, -16.557], [0.354, 1.961, -16.578], [-8.622, 4.245, -16.507], [-6.997, 9.375, -16.495], [-0.729, 6.384, -16.343], [-2.624, 8.259, -15.867], [-5.124, 7.413, -15.798], [1.178, 4.502, -15.724], [3.62, 5.341, -15.761], [-7.834, 6.944, -15.757], [-4.116, 3.304, -15.69], [-1.471, 3.685, -15.675], [-10.388, 6.009, -15.573], [-0.951, 1.547, -14.561], [-4.763, 5.385, -14.519], [-7.027, 4.188, -14.434], [-0.347, 5.19, -14.102], [-8.66, 5.6, -13.979], [-7.574, 10.719, -13.881], [-10.51, 8.502, -13.897], [-6.486, 8.381, -13.639], [-1.108, 7.836, -13.621], [-2.699, 3.397, -13.12], [-4.06, 5.689, -11.705], [-12.434, 6.009, -11.632], [-10.433, 7.63, -11.498], [-2.127, 1.424, -11.448], [-0.007, 5.791, -11.388], [-8.405, 6.069, -11.422], [-6.152, 7.283, -11.398], [-2.073, 7.306, -11.379], [-8.282, 10.42, -9.483], [-8.355, 4.452, -9.44], [-4.147, 4.441, -9.403], [-6.249, 8.862, -9.402], [-6.236, 3.009, -9.397], [-0.043, 4.329, -9.329], [2.149, 3.064, -9.345], [-2.149, 2.843, -9.332], [-10.401, 7.401, -7.319], [-8.307, 11.806, -7.327], [-4.174, 5.906, -7.316], [-2.102, 7.406, -7.318], [-8.332, 5.902, -7.317], [-6.255, 7.393, -7.309], [-0.036, 5.903, -7.305], [-2.087, 1.416, -7.247], [-6.262, 8.855, -5.218], [-6.262, 2.952, -5.218], [-10.436, 8.855, -5.218], [-2.087, 2.952, -5.218], [-8.349, 4.428, -5.218], [-4.174, 4.428, -5.218], [-8.349, 10.331, -5.218], [0.0, 4.428, -5.218], [-8.349, 5.904, -3.131], [-4.174, 5.904, -3.131], [-12.524, 5.904, -3.131], [0.0, 5.904, -3.131], [-6.262, 7.38, -3.131], [-2.087, 7.38, -3.131], [-10.436, 7.38, -3.131], [-2.087, 1.476, -3.131], [-6.262, 8.855, -1.044], [-6.262, 2.952, -1.044], [-10.436, 8.855, -1.044], [-2.087, 2.952, -1.044], [-8.349, 4.428, -1.044], [-4.174, 4.428, -1.044], [-8.349, 10.331, -1.044], [0.0, 4.428, -1.044], [-8.349, 5.904, 1.044], [-4.174, 5.904, 1.044], [-12.524, 5.904, 1.044], [0.0, 5.904, 1.044], [-6.262, 7.38, 1.044], [-2.087, 7.38, 1.044], [-10.436, 7.38, 1.044], [-2.087, 1.476, 1.044], [-6.262, 8.855, 3.131], [-6.262, 2.952, 3.131], [-10.436, 8.855, 3.131], [-2.087, 2.952, 3.131], [-8.349, 4.428, 3.131], [-4.174, 4.428, 3.131], [-8.349, 10.331, 3.131], [0.0, 4.428, 3.131], [-8.349, 5.904, 5.218], [-4.174, 5.904, 5.218], [-12.524, 5.904, 5.218], [0.0, 5.904, 5.218], [-6.262, 7.38, 5.218], [-2.087, 7.38, 5.218], [-10.436, 7.38, 5.218], [-2.087, 1.476, 5.218], [-8.33, 4.385, 7.268], [-4.175, 4.426, 7.275], [2.087, 2.989, 7.29], [-2.104, 2.938, 7.307], [-8.324, 10.335, 7.294], [-6.258, 8.838, 7.321], [-0.03, 4.427, 7.32], [-2.064, 8.809, 7.373], [-8.363, 5.91, 9.285], [0.038, 0.081, 9.313], [-4.132, 5.94, 9.31], [-2.129, 1.39, 9.342], [-10.393, 7.432, 9.381], [-0.056, 5.839, 9.458], [-6.266, 7.345, 9.422], [-2.069, 7.428, 9.58], [-4.085, 4.348, 11.274], [-8.416, 4.421, 11.323], [-8.293, 10.483, 11.409], [-0.009, 4.216, 11.471], [-6.329, 8.88, 11.459], [-2.095, 2.707, 11.509], [-10.294, 8.886, 11.494], [-6.283, 3.088, 11.755], [-3.354, 5.691, 13.26], [-8.893, 5.527, 13.522], [-2.138, 1.138, 13.606], [-0.221, 5.146, 13.783], [-8.432, 11.348, 13.798], [-9.709, 7.954, 13.854], [-6.566, 8.526, 14.099], [-6.204, 6.196, 14.153], [-2.546, 8.525, 14.422], [-4.079, 3.295, 14.507], [-8.406, 9.173, 15.537], [-0.992, 1.787, 15.605], [0.573, 7.078, 15.628], [-2.097, 6.388, 15.606], [-7.307, 4.65, 15.664], [-5.821, 10.071, 15.706], [1.503, 2.576, 15.722], [-4.644, 5.373, 15.735], [-6.515, 7.346, 16.388], [-9.144, 6.615, 16.459], [2.334, 5.095, 16.473], [-0.247, 4.364, 16.466], [-5.435, 2.897, 16.484], [-11.754, 5.883, 16.475], [-3.946, 8.081, 16.492], [-2.747, 3.644, 16.509], [-2.329, 1.451, 17.955], [-7.05, 9.506, 17.997], [-9.646, 8.838, 17.971], [-3.365, 5.9, 18.001], [-5.997, 5.178, 17.993], [-0.76, 6.604, 18.01], [-8.602, 4.419, 18.005], [0.254, 2.222, 18.11], [-7.837, 6.962, 18.79], [-10.444, 6.234, 18.815], [3.671, 5.499, 18.813], [1.058, 4.75, 18.829], [-2.615, 8.454, 18.818], [-4.156, 3.279, 18.836], [-5.238, 7.712, 18.829], [-1.545, 4.023, 18.89], [-1.034, 1.786, 20.416], [0.535, 6.983, 20.386], [1.585, 2.55, 20.406], [-7.293, 4.744, 20.395], [-2.079, 6.265, 20.409], [-5.734, 9.929, 20.38], [-4.678, 5.507, 20.394], [-8.347, 9.216, 20.392], [-2.867, 3.645, 21.247], [-5.469, 2.915, 21.231], [-0.252, 4.394, 21.234], [-9.117, 6.584, 21.218], [-3.912, 8.092, 21.229], [-11.733, 5.861, 21.227], [-6.531, 7.34, 21.211], [2.351, 5.138, 21.227], [-2.348, 1.45, 22.822], [-0.767, 6.611, 22.8], [0.257, 2.173, 22.8], [-8.619, 4.409, 22.797], [-3.37, 5.858, 22.807], [-7.036, 9.561, 22.807], [-5.991, 5.128, 22.792], [-9.642, 8.808, 22.797], [-4.171, 3.317, 23.642], [-2.582, 8.434, 23.629], [-1.556, 4.052, 23.658], [-10.443, 6.258, 23.627], [-5.21, 7.7, 23.603], [3.666, 5.478, 23.622], [-7.821, 6.984, 23.637], [1.046, 4.749, 23.622]]}}], "notes_on_the_results": {"notes": ["in cells 1, 2, 3 and 4 the two interfaces together are rich in the semiconductor's anions, as the search could choose among a face's endings and add atoms; a real contact with fewer to draw on could have another barrier", "the search could add or remove atoms at the chemical potentials given, as if from a reservoir, and the interface energy includes what that gained; had the two crystals been their only source, with pure elements left over, the same cells would give 1.24 J/m², or less if those elements reacted in turn"]}, "run_times": ["structure search with the learned potential PET-MAD, 4 runs (148 to 221 atoms): 815 to 1,373 s each on 16 vCPUs (AMD EPYC).", "r²SCAN relaxation in our DFT code, 2 runs (212 to 221 atoms): 432 to 519 s each on 60 vCPUs (Intel Xeon).", "r²SCAN single point in our DFT code (221 atoms): 942 s on 60 vCPUs (AMD EPYC).", "r²SCAN relaxation in our DFT code, 2 runs (148 to 153 atoms): 398 to 520 s each on 16 vCPUs (AMD EPYC, Intel Xeon).", "r²SCAN single point in our DFT code (148 atoms): 339 s on 16 vCPUs (Intel Xeon).", "r²SCAN single point in our DFT code, 2 runs (153 to 212 atoms): 180 to 209 s each on 60 vCPUs (Intel Xeon)."]}